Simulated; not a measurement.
{"formula": "C2H12BI3N2", "space_group": "P2_1/m", "property": "spin–orbit splittings at the band edges", "method": {"name": "r²SCAN with spin–orbit coupling", "program": "dft", "known_error": "In our tests on 11 semiconductors with no atom heavier than tellurium, r²SCAN's split-off energies were typically 5% under the measured ones (in Carrier and Wei, arXiv:cond-mat/0403409), while its gaps are usually too narrow, and its spin splittings have had only one test against measurement (Sakano et al., arXiv:1205.3005)."}, "notes": ["The bands, and so the gap, were made self-consistent with spin–orbit coupling, with no atom moved.", "The crystal has an inversion, which with time reversal keeps every level twofold, so no band's spins are split.", "Coordinates of k are in the reciprocal axes of the conventional cell.", "The remaining notes are on the crystal's structure and ground state.", "With spin–orbit coupling a gap in r²SCAN+rVV10 is usually too narrow, so it needn't be nearer the real one than the gap without."], "caution": "The crystal's structure or ground state is in some doubt; see the notes after the results.", "structure": {"cell": {"a": 9.187, "b": 7.131, "c": 9.418, "beta": 119.37}, "sites": [["C", "2e", 0.1414, 0.25, 0.0004], ["C", "2e", 0.1642, 0.25, 0.4733], ["H", "2e", 0.2195, 0.25, 0.1324], ["H", "2e", 0.2515, 0.25, 0.4264], ["H", "4f", 0.0573, 0.1083, 0.6893], ["H", "4f", 0.0629, 0.1257, 0.96], ["H", "4f", 0.0862, 0.1252, 0.4327], ["H", "4f", 0.3246, 0.1347, 0.9643], ["H", "4f", 0.3358, 0.135, 0.6909], ["B", "2e", 0.1388, 0.25, 0.73], ["N", "2e", 0.2484, 0.25, 0.9227], ["N", "2e", 0.259, 0.25, 0.6544], ["I", "2e", 0.6364, 0.25, 0.3396], ["I", "2e", 0.6621, 0.25, 0.6582], ["I", "2e", 0.6943, 0.25, 0.9913]], "relaxed_in": "r²SCAN+rVV10", "starting_structure": "a measured one from the Crystallography Open Database"}, "values": {"r²SCAN_gap_without_the_coupling_eV": 1.48, "r²SCAN_gap_with_the_coupling_eV": 1.36, "valence_top_at": "zone-boundary point k = (0, 0, 0.5)", "conduction_bottom_at": "zone-boundary point k = (0.5, 0, −0.5)", "valence_spin_splitting_meV": 0, "valence_spin_splitting_coefficient_α_eV_Å": 0, "conduction_spin_splitting_meV": 0, "conduction_spin_splitting_coefficient_α_eV_Å": 0}, "ground_state": {"method": "r²SCAN+rVV10", "program": "dft", "energy_above_hull_meV_per_atom": 112, "magnetic_order": "none"}, "notes_on_the_results": {"notes": ["Without the coupling, neither edge is a threefold level that lies clear of the other bands, so no split-off energy is given.", "The remaining notes are on the crystal's structure and ground state.", "In our tests on crystals of molecules, so narrow a gap in r²SCAN+rVV10 was typically 25 to 40% narrower than HSE06's, which may itself be too narrow."]}, "run_times": {"this_property": ["r²SCAN single point, 2 runs (40 atoms): 6 s (24 k-points) and 12 s (80 k-points) on 16 vCPUs (AMD EPYC).", "r²SCAN single point with band energies, 3 runs (40 atoms, 24 k-points): from 11 s (bands at 36 k-points) to 17 s (bands at 54 k-points) on 16 vCPUs (AMD EPYC), summing to 40 s.", "r²SCAN+SOC single point with band energies (40 atoms, 24 k-points, with a search for the band edges over many further k-points): 36 s on 16 vCPUs (AMD EPYC).", "Together these used 25 vCPU-minutes."]}}